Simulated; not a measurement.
{"formula": "SnSb", "space_group": "Fm-3m", "property": "optical response and colour of a metal", "method": {"name": "r²SCAN+rVV10", "program": "dft", "known_error": "In our tests on 21 metals, its reflectance near 633 nm missed the measured one by 4 percentage points in the median, but by 19 to 28 in copper, TiN and AuAl₂, and in an earlier test by 38 in VN."}, "notes": ["The spectrum is that of independent particles, without local fields or spin–orbit coupling. The free electrons' damping isn't calculated, but taken as 0.1 eV. The transitions between bands are smeared by 0.1 eV, and their lifetimes, which would smooth peaks and dips, are left out.", "A reflectance is a flat surface's at normal incidence, and the colour is that of its mirror reflection in daylight. They and ε are means over polarisations. The film is free-standing and has that mean ε, and the sunlight is AM1.5G. The sphere is far smaller than the wavelength, and a value for a range is a mean over photon energy.", "The lowest plasmon is taken as the first energy at which ε₁ rises through zero with an ε₂ under 2, or under 5 if that zero is sharp. The strongest peak of energy loss can lie far higher.", "The remaining notes are on the crystal's structure and ground state.", "A real form can lie above another if it is made at high pressure or temperature. DFT can also misrank two forms, as r²SCAN puts rutile above anatase, and hcp Co above bcc."], "structure": {"cell": {"a": 6.104}, "sites": [["Sn", "4a", 0, 0, 0], ["Sb", "4b", 0.5, 0.5, 0.5]], "relaxed_in": "r²SCAN+rVV10", "starting_structure": "a calculated one from the Materials Project"}, "values": {"unscreened_plasma_energy_of_free_electrons_eV": 8.78, "lowest_plasmon_eV": 4.96, "interband_onset_eV": 0.61, "width_of_clear_window_above_plasmon_eV": 0.0, "reflectance_percent": {"450 nm": 85, "550 nm": 84, "633 nm": 83, "650 nm": 83}, "permittivity_at_633_nm": {"ε1": -34, "ε2": 26}, "interband_ε2": {"0.5 eV": 0.02, "0.75 eV": 15, "1 eV": 85, "1.25 eV": 67, "1.5 eV": 36, "2 eV": 24, "3 eV": 5.6, "5 eV": 2.7}, "plasmonic_quality_−ε1/ε2_at_633_nm": 1.3, "colour_CIELAB": {"L*": 93, "a*": 0, "b*": -1, "C*": 1}, "sunlight_absorbed_by_an_opaque_piece_percent": 16, "daylight_through_a_10_nm_film_percent": 13, "absorption_of_a_small_sphere_in_water_um2_per_um3": {"400 to 700 nm": 5.5, "700 to 1350 nm": 1.7}, "mean_interband_ε2_from_800_to_2500_nm": 46}, "ground_state": {"method": "r²SCAN+rVV10", "program": "dft", "energy_above_hull_meV_per_atom": 6, "magnetic_order": "none"}, "notes_on_the_results": {"notes": ["The mean ε₁ first rises through zero at 0.95 eV, but with an ε₂ of 71 that is too damped to count as a plasmon. The lowest zero that is sharp, or has little loss, is the plasmon at 4.96 eV.", "Up to 8 eV, the mean ε₂ of the transitions between bands has local peaks of 111 at 1.1 eV and 7.6 at 5.9 eV. It first reaches 1 at 0.61 eV. It is over 1 at the plasmon, so no clear window, in which it would stay under 1, opens there.", "Between 0.5 and 5 eV, a small sphere of it in water absorbs with its most prominent peak at 4.61 eV, where its cross-section for each volume is 407 μm² per μm³ and ε is −3.5 + 1.2i. The sphere's plasmon needs ε₁ near −3.5 and a small ε₂.", "The remaining notes are on the crystal's structure and ground state.", "The crystal lies 6 meV per atom above another structure of this formula, one built by analogy with a form of GeAs, in space group C2/m."]}, "run_times": {"this_property": ["r²SCAN+rVV10 single point with independent-particle optics (2 atoms, 1,024 k-points, 17 empty bands): 17 s on 4 vCPUs (AMD EPYC)."]}}